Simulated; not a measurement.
{"formula": "Cs2KNp3S8", "space_group": "R3m", "property": "refractive index and optical absorption", "method": {"name": "r²SCAN+rVV10 by independent particles, moved to HSE06's gap, without excitons, local fields, phonons or spin–orbit coupling", "program": "dft", "known_error": "We have no test on magnets, and in our tests on 54 other crystals with direct gaps over 1.2 eV, it missed the refractive index measured below the gap by 3% on average."}, "notes": ["Spin–orbit coupling, which is left out, splits a partly filled f shell, and may change the gap and this spectrum markedly.", "The onsets share the error of HSE06's gap. We have no test on such magnets, and in our tests on four magnetic dioxides of actinides HSE06 missed the measured gap by 0.3 eV on average.", "Coordinates of k are in the reciprocal axes of the conventional cell.", "The remaining notes are on the crystal's structure and ground state.", "A partly filled 5f shell has several states in r²SCAN, and a calculation can end in one that is up to 0.1 eV per atom above the lowest, with another gap and another ranking of the magnetic orders.", "The ground state's moments on neptunium are the spins alone, without the orbital moments that spin–orbit coupling brings. The real moments on neptunium, and their order, may be quite different, or they may vanish.", "r²SCAN puts the filled 5f levels of neptunium too high and the empty ones too low, so the real gap may be much wider than r²SCAN's.", "r²SCAN+rVV10 can choose the wrong magnetic order, or give one to a crystal that really has none."], "caution": "Some of these results are doubtful; see the notes after them.", "values": {"refractive_index_at_long_wavelengths": 2.37, "electronic_permittivity": 5.61, "refractive_index_at_589_nm": 2.23, "refractive_index_at_589_nm_by_polarisation": {"across c": 2.24, "along c": 2.22}, "birefringence_at_long_wavelengths": 0.406, "birefringence_at_589_nm": 0.087, "abbe_number": null, "onset_of_direct_absorption_at_1_per_μm_eV": 1.36, "onset_above_band_gap_eV": 0.07, "onset_of_direct_absorption_at_10_per_μm_eV": 1.63, "direct_absorption_at_589_nm_per_μm": 8.1, "efficiency_of_an_ideal_solar_cell_0.5_μm_thick_by_direct_absorption_percent": 31.3}, "structure": {"cell": {"a": 8.152, "c": 24.34}, "sites": [["Cs", "3a", 0, 0, 0], ["Cs", "3a", 0, 0, 0.3606], ["K", "3a", 0, 0, 0.6266], ["Np", "9b", 0.1662, 0.8338, 0.8328], ["S", "3a", 0, 0, 0.2237], ["S", "3a", 0, 0, 0.7712], ["S", "9b", 0.1509, 0.8491, 0.1106], ["S", "9b", 0.1815, 0.8185, 0.5568]], "relaxed_in": "r²SCAN+rVV10", "starting_structure": "a calculated one from the Alexandria database"}, "ground_state": {"method": "r²SCAN+rVV10", "program": "dft", "energy_above_hull_meV_per_atom": 101, "magnetic_order": "ferromagnetic", "kind_of_order_is_decided_in_this_method": false}, "notes_on_the_results": {"notes": ["Every transition is moved up by 0.71 eV, which makes the least direct gap 1.35 eV, as in HSE06. The band gap in HSE06 is 1.29 eV, and without phonons nothing is absorbed between the two.", "The transition across r²SCAN+rVV10's least direct gap, at the zone-boundary point k = (0.5, 0, 0.5), is weak: its Kane energy 2|p|²/m is 0.02 eV, as a mean over polarisations (0.03 across c and 0.00 along c). The first transition at that point whose mean Kane energy is 1 eV or more lies 2.73 eV higher.", "Some polarisation reaches 1 per μm at 1.35 eV, and at 1.67 eV all of them do, a spread of 0.32 eV. By axis, it is first reached at 1.36 eV across c and 1.45 eV along c.", "Up to 8 eV, the mean ε₂, smoothed by 0.1 eV, has peaks of 3.2 at 1.7 eV and 4.4 at 5.1 eV.", "Light of 589 nm lies above the direct gap, so the index there is the real part of a complex one, which we haven't tested and which can change fast with the wavelength. The mean index doesn't rise from 656 nm to 486, where it is 2.59 and 2.29, so it has no Abbe number.", "Sunlight (AM1.5G) offers 36.0 mA/cm² above the band gap of 1.29 eV, of which a film 500 nm thick on a mirror, with no reflection at its front, absorbs 34.1 by direct transitions. With only the radiative loss of a perfect absorber with that gap, a film's efficiency would be 31.3%. That is as uncertain as the absorption near the edge.", "The shift exceeds the gap that it corrects, so the strength of the absorption near the edge is uncertain. Where that absorption is strong, the index is uncertain too, even at long wavelengths. In a magnet one shift for all transitions is crude, and those within an ion's own shell, which colour many such crystals, are missing. Its magnetic order, with its orbitals, has less symmetry than the given structure, and so adds to any difference between polarisations. Domains, or warmth, would average that part out. With Np, spin–orbit coupling could lower the edge by anything from almost nothing to about 1.2 eV, and no value from this spectrum is corrected for that. If p, d or f levels of Np form a band edge, spin–orbit coupling mixes them, which can brighten a weak or forbidden transition, though not one that parity forbids, and can shrink the spread between polarisations. r²SCAN+rVV10 misplaces the f levels of Np, so the transitions from or to them are unreliable.", "The order of its spins splits polarisations that the given structure makes alike, so the spread of the onsets is unsure, and the birefringence may owe something to that order.", "The remaining notes are on the crystal's structure and ground state.", "The magnetic order is undecided, since an order that lay near or below parallel spins in rougher runs has no final run on this structure.", "A distortion to a lower symmetry strains the crystal by up to 1.2% and shifts atoms by up to 0.09 Å, which is averaged out in the structure that is given."]}, "run_times": {"this_property": ["HSE06 single point with band energies, with its SCF unconverged, 2 runs (14 atoms, 3×3×3 k-mesh, bands at 8 k-points, spin-polarised): 2.4 to 3.0 min each on 32 vCPUs (Intel Xeon).", "PBEsol+U single point, 2 runs (14 atoms, 8 k-points, spin-polarised): 55 s to 4.8 min each on 4 vCPUs (Intel Xeon).", "PBEsol+U search for the lowest filling of the orbitals (14 atoms, 8 k-points, spin-polarised, light settings): 9.3 min on 4 vCPUs (Intel Xeon).", "HSE06 single point with band energies (14 atoms, 3×3×3 k-mesh, bands at 8 k-points, spin-polarised): 14 min on 32 vCPUs (Intel Xeon).", "r²SCAN+rVV10 single point with independent-particle optics, with its SCF unconverged, 2 runs (14 atoms, 80 k-points, 117 empty bands, spin-polarised): 17 min each on 16 vCPUs (Intel Xeon).", "r²SCAN+rVV10 single point with independent-particle optics (14 atoms, 80 k-points, 117 empty bands, k·p interpolation between the k-points, spin-polarised): 36 min on 32 vCPUs (Intel Xeon).", "r²SCAN+rVV10 single point with independent-particle optics (14 atoms, 80 k-points, 1 k-point for the optics, 60 empty bands, spin-polarised): 26 min on 16 vCPUs (Intel Xeon).", "Together these used 47 vCPU-hours."]}}